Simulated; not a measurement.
{"formula": "CaMgCu2P2", "space_group": "P-3m1", "property": "band gap", "method": {"name": "HSE06, without phonons or spin–orbit coupling, but for the values that name the coupling", "program": "dft", "known_error": "In our tests on 80 compounds of Cu or Ag, HSE06 missed the measured gap by 0.35 eV on average, and was usually too narrow."}, "notes": ["The change that spin–orbit coupling makes to the gap is from HSE06 made self-consistent with it."], "caution": "The crystal's structure or ground state is in some doubt; see the notes after the results.", "values": {"band_gap_eV": 0.18, "gap_type": "indirect", "valence_top_at": "Γ", "conduction_bottom_at": "L", "least_direct_gap_eV": 1.51, "least_direct_gap_at": "Γ", "band_gap_with_spin_orbit_eV": 0.16, "least_direct_gap_with_spin_orbit_eV": 1.5}, "structure": {"cell": {"a": 3.964, "c": 7.356}, "sites": [["Ca", "1a", 0, 0, 0], ["Mg", "1b", 0, 0, 0.5], ["Cu", "2d", "1/3", "2/3", 0.2861], ["P", "2d", "1/3", "2/3", 0.7369]], "relaxed_in": "r²SCAN", "starting_structure": "a calculated one, made by putting other elements into a structure from the Materials Project or the Crystallography Open Database and relaxing it with the learned potential PET-OMat"}, "ground_state": {"method": "r²SCAN", "program": "dft", "energy_above_hull_meV_per_atom": 31, "band_gap_eV": 0.0, "magnetic_order": "none"}, "notes_on_the_results": {"notes": ["The remaining notes are on the crystal's structure and ground state.", "The ground state's bands, in r²SCAN, touch or overlap only slightly, and that functional can close a real gap."]}, "run_times": {"this_property": ["HSE06 single point with band energies (6 atoms, 196 k-points, bands at 2 k-points): 23 s on 16 vCPUs (Intel Xeon).", "r²SCAN+SOC single point with band energies (6 atoms, 375 k-points, with a search for the band edges over many further k-points): 9 s on 16 vCPUs (Intel Xeon).", "HSE06+SOC single point with band energies (6 atoms, 196 k-points, bands at 1 k-point): 2.2 min on 16 vCPUs (Intel Xeon).", "Together these used 43 vCPU-minutes."]}}